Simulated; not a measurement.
{"title": "Selective deposition: binding and first reactions of Ru(tmm)(CO)₃ [tricarbonyl(trimethylenemethane)ruthenium] on β-Si₃N₄(0001) with 6.0 OH and 6.0 NH per nm²", "notation": "A star marks what is bound to the surface. ·H marks a molecule or ligand that has taken up a hydrogen. tmm is trimethylenemethane and CO is carbonyl.", "series": [{"series": "Selective deposition: Ru(tmm)(CO)₃ [tricarbonyl(trimethylenemethane)ruthenium] on each surface", "what_changes": "the surface"}, {"series": "Selective deposition: each precursor on β-Si₃N₄(0001) with 6.0 OH and 6.0 NH per nm²", "what_changes": "the precursor"}], "method": {"slab": "The slab was cut from the bulk crystal, with five atomic planes. Its lowest layers are held at the bulk's places, and their cut bonds are capped with H. Its top was annealed with the learned potential PET-MAD-S 1.6, and r²SCAN+rVV10 then chose among several forms. For this record DFT relaxed all but the 60 held atoms of the slab's 150 (Si₄₅N₆₀H₃₆O₉), in a periodic cell of 13.16 by 13.16 Å at 120° (1.50 nm²) that is 30 Å high.", "dft": "Plane-wave PAW DFT, with a cutoff of 540 eV (around which the plane waves fade out), the Γ point alone, Gaussian smearing of 0.01 eV and a dipole correction. Each gas is one molecule in a box, at the same cutoff. Structures were converged on r²SCAN+rVV10's own forces, to 0.03 eV/Å unless a doubt says otherwise, by our optimiser, in which a learned potential only chooses the next point. Each energy is then a single point with a search for lower electronic states, magnetic ones included. The values in HSE06-D3(BJ), optB88-vdW, rev-vdW-DF2 and ωB97M-V are such single points on r²SCAN+rVV10's structures, and not those methods' own minima or saddles.", "search_for_poses": "Poses of the whole molecule were proposed by the learned potential PET-MAD-S 1.6.0 and another learned potential, from 240 starts and by brief heating. DFT relaxed 6 of the lowest. The bound state is the lowest that stayed whole, of those and of the reactions' own starts, and a lower one may exist.", "search_for_reactions": "The sorts of reaction were chosen by rule, from the molecule's groups and the face's sites. Each was searched with the potential PET-MAD (PET-MAD-S 1.6, learned from r²SCAN without spin), with D3(BJ) added, from many docked starts at a few sites of each kind and from the lowest poses, by climbing from half-made bonds and by driving them. A second search with a learned potential proposed further paths. DFT followed the likeliest paths of the likeliest sorts, going by their tops and by how firmly their products are held. A product is its own path's, and a lower one may lie at another site. A saddle has a negative curvature in DFT, and was followed down on both sides. No barrier was searched for between the gas, the bound state and a path's own start. A lower path, or another reaction altogether, may exist.", "warnings": "The optimiser's points go through the program's interface for dynamics, which can warn of a trajectory's energy whenever the search jumps to an unrelated structure. A real change of electronic state at a given structure shows against its single point, and is then listed as a doubt.", "states": "All of these are r²SCAN+rVV10's, unless a key names another method. An atom's number is its place in the cell, and a bonded neighbour is any atom within about 1.3 times the sum of the covalent radii, which at a saddle can be a mere contact. Energies count from the surface before the step, with any arriving gas far away. An imaginary wavenumber is from DFT's curvature along a direction that the optimiser's model gave, so its size is a lower limit. A slab's gap and edges are those of the whole thin slab at its k-points, surface states and underside included, so they aren't the material's own. Where a molecule has no bound empty level, its LUMO is a state of its box. The dipole is the whole cell's, and is positive where its positive end is on top. Lists of vibrations hold the other atoms still, and so can give a smaller imaginary one. Positions are those of the molecule and the atoms that hold it, with the vacuum along +z."}, "known_errors": ["This method's transition states missed our check against measurements: r²SCAN+rVV10 put 18 of 19, mostly of small molecules on silicon and metals, lower against the gas than experiments do, and was off by 0.38 eV on average (76% of their mean size, or 3.7 decades in a rate at 250 °C), and rev-vdW-DF2 by 0.30 eV (59%). A second check judged r²SCAN+rVV10's mean errors by pass marks that we fixed beforehand. Its measurements are mostly of small molecules, and its desorptions mostly of weakly bound ones, near 200 K. The 55 free-energy barriers to desorption from metals were 22% off, mostly too high, which passes, but is no better than guessing one value for all (rev-vdW-DF2 was 30% off, mostly too low, and misses). Without Au and Ag r²SCAN+rVV10's error is 32%, which would miss. The 31 on bare oxides and graphite were 18% off, which passes (rev-vdW-DF2 was 29% off, and misses). The 20 prefactors of desorption were 1.5 decades off, mostly too high, which only just passes, but is no better than guessing one value for all. The 16 free-energy barriers to a first reaction on metals were 26% off, mostly too low, which misses (rev-vdW-DF2 was 26% off, mostly too low, and misses). The 14 free-energy barriers to a layer's decomposition on metals were 51% off, mostly too high, which misses, and is no better than guessing one value for all (rev-vdW-DF2 was 50% off, and misses). The worst was four times too high, in a perfect layer that left its fragments no free site, and 3 more layers gave no value. The 10 chances that a precursor reacts at a collision were 4.2 decades off, too high in 8, which misses, and is no better than guessing one value for all (rev-vdW-DF2 was 4.0 decades off, too high in 8, and misses). About half of those references are our estimates from the dose that saturates a face, whereas the calculation is for its best site. The 12 chances that H₂ or CH₄ reacts at a collision with a metal were 1.6 decades off, too high in 12, which passes (rev-vdW-DF2 was 1.0 decades off, too high in 10, and passes). The 43 full layers' densities were 27% off, which misses. On metals the outcome was right for 42 of 43 molecules that react on heating, and 18 of 27 that leave whole, which misses. Another 5 of its slowest cases hadn't ended. No rate was checked for a precursor of Mo, Ru or Hf, on a native oxide, or for any precursor on a layer.", "In r²SCAN+rVV10, 39 bound states moved by 0.02 eV on average (1% of the binding), and by 0.2 eV at most. The tops of 34 fastest reactions moved by 0.11 eV (11% of the barrier): four were lower by 0.1 to 0.5 eV, and three were higher, the worst by 0.8 and 1.2 eV. Once a slower reaction's top fell by 0.5 eV, which made it the fastest. Both searches share their potentials and their rules for sites, so they can miss the same path.", "Outside the rates, energies are electronic ones, extrapolated to no smearing, with no zero-point, thermal or entropy terms and no spin–orbit coupling. They hold for this slab and coverage, and the slab's size wasn't varied for this case.", "The face is one ideal slab, without steps, defects or impurities other than any that its description names, and it carries one such molecule in each cell.", "These are calculated steps on ideal slabs, and no forecast of whether or where a film grows, even where the methods agree. A rule that we built on such steps called 22 of 50 published cases of selective deposition rightly (44%), where always saying “no selectivity” gets 25.", "The hydroxylated Si₃N₄ slab isn't in its lowest form. The values here count from the slab as it was prepared, unless they say otherwise."], "binding": {"value": {"quantity": "adsorption energy, which is negative where it binds. With its sign turned it's the barrier to desorption, if none lies in the way of adsorption", "eV": {"r²SCAN+rVV10": -0.66, "HSE06-D3(BJ)": -0.64, "optB88-vdW": -0.7, "rev-vdW-DF2": -0.5, "ωB97M-V": -0.71}, "agreement": "The slab's 5 methods with dispersion agree on the sign, and span 0.21 eV, or 32% of r²SCAN+rVV10's value."}, "relaxed_poses_above_the_lowest_in_r²SCAN+rVV10_eV": "0.00, 0.05, 0.05, 0.07, 0.08, 0.16. These are the relaxations' own energies, before any search for a lower magnetic state.", "held_by": "no bond or hydrogen bond, going by distances", "shortest_distances_Å": {"its O to the face's H": 2.45}, "states": {"the surface alone": {"bonded_neighbours_Å": {"H143": "O140 0.97", "H149": "O146 0.97"}, "bader_charges_e": {"H143": 0.61, "H149": 0.61}, "gap_eV": {"r²SCAN+rVV10": 4.69, "HSE06-D3(BJ)": 5.07}, "band_edges_from_the_vacuum_eV": {"r²SCAN+rVV10": {"highest_filled": -6.61, "lowest_empty": -1.92}, "HSE06-D3(BJ)": {"highest_filled": -7.25, "lowest_empty": -2.17}}, "dipole_e_Å": -1.2}, "the free molecule": {"bonded_neighbours_Å": {"Ru151": "C164 1.91, C162 1.91, C166 1.91, C153 2.08, C152 2.24, C155 2.24, C154 2.24", "O165": "C164 1.14", "O167": "C166 1.14"}, "bader_charges_e": {"Ru151": 0.9, "O165": -1.19, "O167": -1.19}, "homo_lumo_gap_eV": {"r²SCAN+rVV10": 5.03, "HSE06-D3(BJ)": 5.85}}, "the bound molecule": {"bonded_neighbours_Å": {"H143": "O140 0.97", "H149": "O146 0.97", "Ru151": "C162 1.91, C166 1.91, C164 1.91, C153 2.08, C155 2.24, C154 2.24, C152 2.24", "O165": "C164 1.15", "O167": "C166 1.15"}, "bader_charges_e": {"H143": 0.62, "H149": 0.62, "Ru151": 0.91, "O165": -1.21, "O167": -1.21, "sum over the atoms from the gas": -0.01}, "gap_eV": {"r²SCAN+rVV10": 4.4, "HSE06-D3(BJ)": 5.07}, "dipole_e_Å": -0.72}}, "vibrations": {"method": "r²SCAN+rVV10, harmonic, with imaginary wavenumbers written as negative", "moving_atoms": "C7H6O3Ru", "zero_point_energy_less_the_reactants_eV": 0.02, "wavenumbers_per_cm": [3224, 3224, 3222, 3132, 3128, 3127, 2107, 2023, 2023, 1507, 1493, 1493, 1368, 1368, 1045, 1045, 989, 966, 927, 899, 898, 825, 824, 796, 764, 574, 553, 553, 488, 488, 476, 476, 472, 440, 433, 433, 393, 350, 350, 117, 116, 116, 103, 103, 98, 54, 53, 51, 43, 24, 24]}, "positions_Å": "O140 -2.28 1.09 14.34; H143 -1.35 1.36 14.38; O146 6.77 1.28 14.34; H149 6.07 1.95 14.38; Ru151 2.20 3.80 17.63; C152 1.04 4.58 19.39; C153 2.20 3.80 19.71; C154 3.45 4.42 19.39; C155 2.10 2.41 19.39; H156 0.06 4.13 19.50; H157 1.08 5.65 19.49; H158 4.36 3.84 19.50; H159 3.55 5.49 19.50; H160 2.98 1.79 19.51; H161 1.15 1.91 19.50; C162 2.30 5.44 16.67; O163 2.37 6.46 16.15; C164 0.72 3.06 16.67; O165 -0.19 2.61 16.15; C166 3.57 2.88 16.67; O167 4.42 2.31 16.15"}, "reactions": [{"sort": "addition of the face's O–H to its tmm ligand and its Ru", "equation": "O–H* + Ru(tmm)(CO)₃ → O–Ru(CO)₃(tmm·H)*", "reacting_bonds": {"where_the_path's_search_began": "at an OH bonded to one Si, with that group's own hydrogen", "bonds_to_form": ["H136–C152", "Ru151–O133"], "bonds_to_break": ["O133–H136"], "bonds_free_to_break_or_stay": ["Ru151–C152"]}, "outcome": "One saddle was found on the path. Another proposed path has a saddle 0.35 eV lower in r²SCAN+rVV10, but was passed over, as its product was poorer or its other stages higher or not found. DFT relaxed another start to a lower form of the product than the path's end, and that gives the reaction energy. No way to it was joined.", "values": [{"quantity": "barrier, from the bound molecule to the highest saddle", "eV": {"r²SCAN+rVV10": 1.5, "HSE06-D3(BJ)": 1.45, "optB88-vdW": 1.38, "rev-vdW-DF2": 1.36, "ωB97M-V": 1.54}, "agreement": "The slab's 5 methods with dispersion span 0.18 eV, or 12% of r²SCAN+rVV10's value."}, {"quantity": "energy of the highest saddle, from the reactants apart", "eV": {"r²SCAN+rVV10": 0.84, "HSE06-D3(BJ)": 0.82, "optB88-vdW": 0.68, "rev-vdW-DF2": 0.86, "ωB97M-V": 0.83}, "agreement": "The slab's 5 methods with dispersion agree on the sign, and span 0.18 eV, or 21% of r²SCAN+rVV10's value."}, {"quantity": "reaction energy with all the products on the surface, from the reactants apart", "eV": {"r²SCAN+rVV10": -0.9, "HSE06-D3(BJ)": -0.86, "optB88-vdW": -1.0, "rev-vdW-DF2": -0.72, "ωB97M-V": -0.98}, "agreement": "The slab's 5 methods with dispersion agree on the sign, and span 0.28 eV, or 31% of r²SCAN+rVV10's value."}], "states": [{"state": "the path's start", "is": "a minimum", "energy_eV": -0.43, "lengths_Å": {"H136–C152": 2.64, "Ru151–O133": 3.61, "O133–H136": 0.97, "Ru151–C152": 2.25}, "bonded_neighbours_Å": {"O133": "H136 0.97, Si85 1.64", "H136": "O133 0.97", "Ru151": "C162 1.91, C164 1.92, C166 1.92, C153 2.08, C154 2.24, C155 2.24, C152 2.25", "C152": "H157 1.08, H156 1.08, C153 1.43, Ru151 2.25"}, "bader_charges_e": {"O133": -1.47, "H136": 0.6, "Ru151": 0.87, "C152": -0.16, "sum over the atoms from the gas": 0.03}, "gap_eV": {"r²SCAN+rVV10": 3.88, "HSE06-D3(BJ)": 4.96}, "dipole_e_Å": -0.6}, {"state": "the saddle", "is": "a saddle", "energy_eV": 0.84, "lengths_Å": {"H136–C152": 1.27, "Ru151–O133": 3.11, "O133–H136": 1.52, "Ru151–C152": 2.39}, "angles_deg": {"O133–H136–C152": 154, "Ru151–C152–H136": 61, "H136–O133–Ru151": 36, "C152–Ru151–O133": 58}, "imaginary_wavenumber_per_cm": 490, "bonded_neighbours_Å": {"O133": "Si85 1.60", "H136": "C152 1.27", "Ru151": "C166 1.86, C164 1.94, C162 1.94, C153 2.08, C154 2.25, C155 2.26, C152 2.39", "C152": "H156 1.09, H157 1.09, H136 1.27, C153 1.48, Ru151 2.39"}, "bader_charges_e": {"O133": -1.54, "H136": 0.28, "Ru151": 0.96, "C152": -0.24, "sum over the atoms from the gas": 0.52}, "gap_eV": {"r²SCAN+rVV10": 2.08, "HSE06-D3(BJ)": 3.14}, "dipole_e_Å": 0.06}, {"state": "the path's end", "is": "a minimum", "energy_eV": -0.59, "lengths_Å": {"H136–C152": 1.09, "Ru151–O133": 2.15, "O133–H136": 2.61, "Ru151–C152": 3.36}, "bonded_neighbours_Å": {"O133": "Si85 1.61, Ru151 2.15", "H136": "C152 1.09", "Ru151": "C166 1.85, C162 1.92, C164 1.93, C155 2.28, C154 2.29, C153 2.31, O133 2.15", "C152": "H157 1.08, H136 1.09, H156 1.09, C153 1.49"}, "bader_charges_e": {"O133": -1.5, "H136": 0.01, "Ru151": 1.07, "C152": 0.06, "sum over the atoms from the gas": 0.71}, "gap_eV": {"r²SCAN+rVV10": 3.06, "HSE06-D3(BJ)": 4.16}, "dipole_e_Å": -0.51}, {"state": "the products together on the surface", "bonded_neighbours_Å": {"O133": "Si85 1.60, Ru151 2.11", "H136": "C152 1.09", "Ru151": "C166 1.86, C162 1.92, C164 1.94, C155 2.25, C154 2.26, C153 2.30, O133 2.11", "C152": "H136 1.09, H157 1.09, H156 1.09, C153 1.50"}, "bader_charges_e": {"O133": -1.5, "H136": 0.01, "Ru151": 1.09, "C152": 0.04}, "gap_eV": {"r²SCAN+rVV10": 3.27, "HSE06-D3(BJ)": 4.39}, "dipole_e_Å": -0.46}], "vibrations_at_its_top": {"method": "r²SCAN+rVV10, harmonic, with imaginary wavenumbers written as negative", "moving_atoms": "C7H7O4Ru", "zero_point_energy_less_the_reactants_eV": -0.1, "wavenumbers_per_cm": [3230, 3228, 3132, 3130, 3128, 3039, 2158, 2107, 2078, 1533, 1519, 1512, 1479, 1410, 1350, 1274, 1082, 1057, 1034, 979, 964, 923, 917, 868, 837, 804, 757, 621, 591, 579, 569, 531, 498, 476, 464, 444, 437, 426, 424, 422, 367, 324, 314, 258, 200, 119, 115, 107, 95, 86, 80, 55, 52, 41, 28, 16, -479]}, "positions_Å": {"the saddle": "Si85 1.57 2.16 13.08; O133 2.14 1.34 14.33; H136 2.11 0.45 15.56; Ru151 2.18 1.35 17.44; C152 2.18 -0.67 16.17; C153 2.16 -0.72 17.64; C154 0.94 -0.34 18.25; C155 3.38 -0.37 18.28; H156 3.09 -1.07 15.73; H157 1.28 -1.11 15.72; H158 0.86 -0.30 19.33; H159 0.01 -0.51 17.70; H160 3.43 -0.33 19.36; H161 4.31 -0.56 17.76; C162 0.73 2.39 16.69; O163 -0.18 2.93 16.28; C164 3.70 2.33 16.71; O165 4.65 2.82 16.34; C166 2.18 2.30 19.04; O167 2.19 2.84 20.05", "the products together on the surface": "Si85 1.55 2.19 13.08; O133 2.09 1.39 14.34; H136 2.38 -0.74 19.01; Ru151 1.99 1.75 16.42; C152 3.29 -0.64 18.41; C153 3.00 -0.24 16.99; C154 3.92 0.58 16.30; C155 1.72 -0.48 16.44; H156 3.77 -1.63 18.37; H157 3.98 0.04 18.90; H158 3.96 0.54 15.22; H159 4.84 0.86 16.80; H160 1.58 -0.57 15.38; H161 0.99 -0.98 17.06; C162 0.14 2.26 16.36; O163 -0.94 2.60 16.43; C164 2.55 3.61 16.34; O165 2.75 4.71 16.53; C166 1.95 1.99 18.27; O167 1.91 2.17 19.40"}}, {"sort": "loss of its CO to the gas", "equation": "Ru(tmm)(CO)₃ → Ru(tmm)(CO)₂* + CO", "reacting_bonds": {"where_the_path's_search_began": "at an OH bonded to one Si", "bonds_to_form": ["Ru151–O141"], "bonds_to_break": ["Ru151–C164"]}, "outcome": "One saddle was found on the path.", "values": [{"quantity": "barrier, from the bound molecule to the highest saddle", "eV": {"r²SCAN+rVV10": 1.8, "HSE06-D3(BJ)": 1.77, "optB88-vdW": 1.64, "rev-vdW-DF2": 1.73, "ωB97M-V": 1.74}, "agreement": "The slab's 5 methods with dispersion span 0.16 eV, or 9% of r²SCAN+rVV10's value."}, {"quantity": "energy of the highest saddle, from the reactants apart", "eV": {"r²SCAN+rVV10": 1.13, "HSE06-D3(BJ)": 1.14, "optB88-vdW": 0.94, "rev-vdW-DF2": 1.23, "ωB97M-V": 1.04}, "agreement": "The slab's 5 methods with dispersion agree on the sign, and span 0.29 eV, or 26% of r²SCAN+rVV10's value."}, {"quantity": "reaction energy with all the products on the surface, from the reactants apart", "eV": {"r²SCAN+rVV10": 0.64, "HSE06-D3(BJ)": 0.56, "optB88-vdW": 0.46, "rev-vdW-DF2": 0.76, "ωB97M-V": 0.37}, "agreement": "The slab's 5 methods with dispersion agree on the sign, and span 0.39 eV, or 61% of r²SCAN+rVV10's value."}, {"quantity": "reaction energy with the by-product in the gas, from the reactants apart", "eV": {"r²SCAN+rVV10": 0.86, "HSE06-D3(BJ)": 0.79, "optB88-vdW": 0.71, "rev-vdW-DF2": 0.95, "ωB97M-V": 0.61}, "agreement": "The slab's 5 methods with dispersion agree on the sign, and span 0.34 eV, or 40% of r²SCAN+rVV10's value."}, {"quantity": "desorption energy of the by-product, which includes the surface's relaxation afterwards, with no barrier searched for", "eV": {"r²SCAN+rVV10": 0.22, "HSE06-D3(BJ)": 0.23, "optB88-vdW": 0.26, "rev-vdW-DF2": 0.19, "ωB97M-V": 0.23}, "agreement": "The slab's 5 methods with dispersion agree on the sign, and span 0.07 eV, or 32% of r²SCAN+rVV10's value."}], "states": [{"state": "the saddle", "is": "a saddle", "energy_eV": 1.13, "lengths_Å": {"Ru151–O141": 2.63, "Ru151–C164": 2.67}, "angles_deg": {"C164–Ru151–O141": 67}, "imaginary_wavenumber_per_cm": 106, "bonded_neighbours_Å": {"O141": "H144 0.98, Si90 1.64", "Ru151": "C162 1.86, C166 1.89, C153 2.08, C154 2.14, C152 2.28, C155 2.29", "C164": "O165 1.14"}, "bader_charges_e": {"O141": -1.48, "Ru151": 0.89, "C164": 1.1}, "gap_eV": {"r²SCAN+rVV10": 2.91, "HSE06-D3(BJ)": 3.78}, "dipole_e_Å": -0.94}, {"state": "the path's end", "is": "a minimum", "energy_eV": 0.64, "lengths_Å": {"Ru151–O141": 2.23, "Ru151–C164": 4.75}, "bonded_neighbours_Å": {"O141": "H144 1.00, Si90 1.65, Ru151 2.23", "Ru151": "C162 1.86, C166 1.88, C153 2.07, C154 2.16, C152 2.26, C155 2.27, O141 2.23", "C164": "O165 1.12"}, "bader_charges_e": {"O141": -1.47, "Ru151": 0.93, "C164": 1.2}, "gap_eV": {"r²SCAN+rVV10": 3.83, "HSE06-D3(BJ)": 4.68}, "dipole_e_Å": -0.99}, {"state": "the surface after the step", "is": "a minimum", "lengths_Å": {"Ru151–O141": 2.23}, "bonded_neighbours_Å": {"O141": "H144 1.00, Si90 1.65, Ru151 2.23", "Ru151": "C162 1.86, C166 1.87, C153 2.07, C154 2.16, C152 2.26, C155 2.27, O141 2.23"}, "bader_charges_e": {"O141": -1.47, "Ru151": 0.93}, "gap_eV": {"r²SCAN+rVV10": 3.84, "HSE06-D3(BJ)": 4.66}, "band_edges_from_the_vacuum_eV": {"r²SCAN+rVV10": {"highest_filled": -6.1, "lowest_empty": -2.26}, "HSE06-D3(BJ)": {"highest_filled": -6.62, "lowest_empty": -1.96}}, "dipole_e_Å": -1.01}]}], "other_sorts_that_were_searched": [{"sort": "addition of the face's N–H to its tmm ligand and its Ru", "equation": "N–H* + Ru(tmm)(CO)₃ → N–Ru(CO)₃(tmm·H)*", "outcome": "The potential ranked it behind those above, so DFT didn't follow it."}], "rates": {"about": "Rates are by transition-state theory, from each named method's energies on r²SCAN+rVV10's structures, with a value for each temperature. The spread is the range of the methods' logarithms. rev-vdW-DF2 and optB88-vdW are close kin, so their agreement shows little. Gases are ideal, with their translation, rigid rotation, symmetry number and spin. Calculated vibrations are r²SCAN+rVV10's harmonic ones, of the whole molecule and of the surface's light atoms that it engages. A small imaginary one counts as real, and any under 50 cm⁻¹ is raised to that. Estimated vibrations come from a rule of ours, which turns a gas's rigid motions into soft vibrations and is fitted to calculated ones, so their prefactors are only typical ones. On 919 calculated states, most of them outside that fit, it misses the free energy's thermal part by 12% on average (about 13-fold in a rate at 280 °C), and by far more with bulky ligands, so it's shifted to match a like calculated state where there is one. Every site is taken to cover 0.2 nm², to match the calculated one, to ignore its neighbours and to trap each molecule that strikes it while it's empty. Desorption follows from that by detailed balance. “At once” marks a constant over kT/h, about 10¹³ s⁻¹, where this theory fails and no spread is given. A reaction's rate is how fast an unreacted site is converted for good, if that were its only reaction. A product can fall back until its by-product leaves, or until a further step uses it up, which is assumed to take a second. Only the time that a site spends unreacted is counted, so a rate can exceed that step's. The rate includes the wait for a molecule, so it can't exceed the collisions, and methods that all reach that limit may still differ on the barrier. Tunnelling, other conformers and a weakly bound molecule's free gliding are left out, so the spread isn't the whole error. These are single steps on an ideal face, and not rates of growth.", "celsius": [150, 250, 350, 450], "gas_pressure_Pa": 10, "log10_collisions_with_a_site_per_second": [4.2, 4.2, 4.1, 4.1], "the_whole_molecule": {"vibrations": "calculated", "entropy_of_adsorption_J_per_mol_K_at_250_C_and_1_bar": -179, "desorption": {"log10_prefactor_per_second_at_250_C": 17.3, "arrhenius_activation_energy_eV_at_250_C": {"r²SCAN+rVV10": 0.55, "optB88-vdW": 0.59, "HSE06-D3(BJ)": 0.52, "ωB97M-V": 0.6}, "log10_rate_constant_per_second": {"r²SCAN+rVV10": [10.7, 12.0, 12.8, "at once"], "rev-vdW-DF2": [12.6, "at once", "at once", "at once"], "optB88-vdW": [10.2, 11.6, 12.5, 13.1], "HSE06-D3(BJ)": [11.0, 12.2, 13.0, "at once"], "ωB97M-V": [10.2, 11.6, 12.5, 13.1], "spread": [2.4, null, null, null]}}, "log10_share_of_sites_taken_if_it_did_not_react": {"r²SCAN+rVV10": [-6.5, -7.8, -8.7, -9.3], "rev-vdW-DF2": [-8.4, -9.4, -10.0, -10.4], "optB88-vdW": [-6.0, -7.4, -8.4, -9.0], "HSE06-D3(BJ)": [-6.8, -8.1, -8.9, -9.5], "ωB97M-V": [-6.0, -7.4, -8.3, -9.0], "spread": [2.4, 2.0, 1.7, 1.4]}}, "reactions": [{"equation": "O–H* + Ru(tmm)(CO)₃ → O–Ru(CO)₃(tmm·H)*", "note": "By r²SCAN+rVV10 at 450 °C its product mostly falls back, so its rate rests on the assumed further step, and would be higher if that is quicker.", "vibrations": "calculated", "over_its_transition_state_from_the_bound_molecule": {"log10_prefactor_per_second_at_250_C": 12.6, "arrhenius_activation_energy_eV_at_250_C": {"r²SCAN+rVV10": 1.39, "rev-vdW-DF2": 1.25, "optB88-vdW": 1.27, "HSE06-D3(BJ)": 1.34, "ωB97M-V": 1.43}, "log10_rate_constant_per_second": {"r²SCAN+rVV10": [-4.0, -0.8, 1.3, 2.9], "rev-vdW-DF2": [-2.3, 0.6, 2.5, 3.9], "optB88-vdW": [-2.6, 0.3, 2.3, 3.7], "HSE06-D3(BJ)": [-3.4, -0.3, 1.8, 3.3], "ωB97M-V": [-4.4, -1.1, 1.1, 2.7], "spread": [2.1, 1.7, 1.4, 1.2]}}, "log10_reverse_rate_constant_per_second": {"r²SCAN+rVV10": [-6.1, -2.4, 0.1, 1.9], "rev-vdW-DF2": [-4.1, -0.8, 1.5, 3.1], "optB88-vdW": [-5.4, -1.8, 0.6, 2.4], "HSE06-D3(BJ)": [-5.3, -1.8, 0.6, 2.4], "ωB97M-V": [-6.8, -3.0, -0.4, 1.5], "spread": [2.7, 2.2, 1.9, 1.6]}, "log10_rate_of_first_reaching_its_product_per_site_per_second": {"r²SCAN+rVV10": [-10.5, -8.6, -7.3, -6.4], "rev-vdW-DF2": [-10.7, -8.8, -7.5, -6.5], "optB88-vdW": [-8.6, -7.1, -6.0, -5.3], "HSE06-D3(BJ)": [-10.2, -8.4, -7.1, -6.2], "ωB97M-V": [-10.3, -8.5, -7.2, -6.3], "spread": [2.1, 1.7, 1.5, 1.2]}, "log10_rate_per_site_per_second_if_it_were_the_only_reaction": {"r²SCAN+rVV10": [-10.5, -8.6, -7.7, -8.3], "rev-vdW-DF2": [-10.7, -8.8, -9.0, -9.6], "optB88-vdW": [-8.6, -7.1, -6.7, -7.6], "HSE06-D3(BJ)": [-10.2, -8.4, -7.9, -8.6], "ωB97M-V": [-10.3, -8.5, -7.4, -7.8], "spread": [2.1, 1.7, 2.3, 2.0]}}, {"equation": "Ru(tmm)(CO)₃ → Ru(tmm)(CO)₂* + CO", "vibrations": "calculated and estimated", "over_its_transition_state_from_the_bound_molecule": {"log10_prefactor_per_second_at_250_C": 13.3, "log10_rate_constant_per_second": {"r²SCAN+rVV10": [-7.9, -3.8, -1.1, 0.9], "rev-vdW-DF2": [-7.0, -3.2, -0.5, 1.4], "optB88-vdW": [-6.0, -2.3, 0.2, 2.0], "HSE06-D3(BJ)": [-7.6, -3.6, -0.9, 1.1], "ωB97M-V": [-7.3, -3.3, -0.7, 1.3], "spread": [1.9, 1.5, 1.3, 1.1]}}, "log10_rate_per_site_per_second_if_it_were_the_only_reaction": {"r²SCAN+rVV10": [-14.3, -11.6, -9.8, -8.4], "rev-vdW-DF2": [-15.4, -12.5, -10.5, -9.0], "optB88-vdW": [-12.0, -9.8, -8.2, -7.0], "HSE06-D3(BJ)": [-14.4, -11.7, -9.8, -8.4], "ωB97M-V": [-13.2, -10.7, -9.0, -7.7], "spread": [3.4, 2.7, 2.3, 2.0]}}]}, "notes_on_the_results": {"doubts": ["The crystal's own narrow channels run straight through the slab, to its held back. Its lowest empty level lies at its back."]}, "run_times": ["placing of the adsorbate's starts, by geometry alone: 5 s on 4 vCPUs (Intel Xeon).", "relaxations with a learned potential, and not DFT, 2 runs (167 atoms): 2 to 98 s each on one shared H100.", "anneals by molecular dynamics, and relaxations with a learned potential, and not DFT, 3 runs (165 to 167 atoms): 40 to 73 s each on one shared H100.", "search for poses with the learned potential PET-MAD-S 1.6.0 and D3 (167 atoms): 1,925 s on 16 vCPUs (Intel Xeon).", "r²SCAN+rVV10 relaxation, with the learned potential PET-MAD choosing the steps, 13 runs (150 to 167 atoms): 35 to 143 s each on 16 vCPUs (AMD EPYC, Intel Xeon).", "r²SCAN+rVV10 single point, with a search for lower electronic states, 14 runs (150 to 167 atoms): 46 to 222 s each on 16 vCPUs (AMD EPYC, Intel Xeon).", "r²SCAN+rVV10 relaxation of a molecule in the DFT code, with the learned potential PET-MAD choosing the steps, 2 runs (2 to 17 atoms): 29 to 42 s each on 8 vCPUs (AMD EPYC).", "r²SCAN+rVV10 single point of a molecule in the DFT code, with a search for lower electronic states, 2 runs (2 to 17 atoms): 16 to 45 s each on 8 vCPUs (AMD EPYC).", "search for the step's paths with the learned potential PET-MAD and D3(BJ), 3 runs (167 atoms): 2,564 to 16,460 s each on 16 vCPUs (AMD EPYC).", "first guesses at the step's saddles with the learned potential PET-MAD and D3(BJ), 3 runs (167 atoms): 403 to 578 s each on 16 vCPUs (Intel Xeon).", "searches for saddles and their ends with a learned potential, and not DFT, 8 runs (167 atoms): 26 to 278 s each on one shared H100.", "turning groups about their bonds, with no energies, 2 runs: 3 s each on 4 vCPUs (Intel Xeon).", "checks of the proposed structures with the learned potential PET-MAD and D3(BJ), 2 runs (167 atoms): 207 to 332 s each on 8 vCPUs (AMD EPYC).", "r²SCAN+rVV10 search for saddles and their ends in the DFT code, with the learned potential PET-MAD choosing the steps, 2 runs (167 atoms): 1,911 to 3,223 s each on 16 vCPUs (AMD EPYC).", "rev-vdW-DF2 single point of a molecule in the DFT code, with a search for lower electronic states, 2 runs (2 to 17 atoms): 17 to 36 s each on 8 vCPUs (AMD EPYC).", "optB88-vdW single point of a molecule in the DFT code, with a search for lower electronic states, 2 runs (2 to 17 atoms): 17 to 38 s each on 8 vCPUs (AMD EPYC).", "HSE06-D3(BJ) single point of a molecule in the DFT code, with a search for lower electronic states (17 atoms): 16 s on one H200.", "ωB97M-V single point of a molecule in the DFT code, with a search for lower electronic states (17 atoms): 24 s on one H200.", "rev-vdW-DF2 single point, with a search for lower electronic states, 3 runs (150 to 167 atoms): 41 to 119 s each on 16 vCPUs (AMD EPYC, Intel Xeon).", "optB88-vdW single point, with a search for lower electronic states, 3 runs (150 to 167 atoms): 40 to 110 s each on 16 vCPUs (AMD EPYC, Intel Xeon).", "HSE06-D3(BJ) single point, with a search for lower electronic states, 2 runs (150 to 167 atoms): 15 to 17 s each on one H200.", "ωB97M-V single point, with a search for lower electronic states, 2 runs (150 to 167 atoms): 26 to 48 s each on one H200.", "rev-vdW-DF2 single points on 3 structures in the DFT code, with a search for lower electronic states (167 atoms): 207 s on 16 vCPUs (AMD EPYC).", "optB88-vdW single points on 3 structures in the DFT code, with a search for lower electronic states (167 atoms): 242 s on 16 vCPUs (AMD EPYC).", "HSE06-D3(BJ) single points on 3 structures in the DFT code, with a search for lower electronic states (167 atoms): 69 s on one H100.", "ωB97M-V single points on 3 structures in the DFT code, with a search for lower electronic states (167 atoms): 125 s on one H100.", "HSE06-D3(BJ) single point of a molecule in the DFT code, with a search for lower electronic states (2 atoms): 19 s on 8 vCPUs (AMD EPYC).", "ωB97M-V single point of a molecule in the DFT code, with a search for lower electronic states (2 atoms): 36 s on 8 vCPUs (AMD EPYC).", "rev-vdW-DF2 single points on 4 structures in the DFT code, with a search for lower electronic states (167 atoms): 336 s on 16 vCPUs (AMD EPYC).", "optB88-vdW single points on 4 structures in the DFT code, with a search for lower electronic states (167 atoms): 306 s on 16 vCPUs (AMD EPYC).", "HSE06-D3(BJ) single points on 4 structures in the DFT code, with a search for lower electronic states (167 atoms): 67 s on one H200.", "ωB97M-V single points on 4 structures in the DFT code, with a search for lower electronic states (167 atoms): 162 s on one H200.", "r²SCAN+rVV10 force constants by finite differences in the DFT code, 12 runs (150 to 167 atoms): 99 to 1,101 s each on 16 vCPUs (AMD EPYC, Intel Xeon).", "r²SCAN+rVV10 force constants by finite differences in the DFT code (17 atoms): 810 s on 8 vCPUs (AMD EPYC).", "HSE06-D3(BJ) single point, with a search for lower electronic states (167 atoms): 247 s on 16 vCPUs (AMD EPYC).", "ωB97M-V single point, with a search for lower electronic states (167 atoms): 1,278 s on 16 vCPUs (Intel Xeon)."]}